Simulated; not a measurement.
{"formula": "Ta4N5", "space_group": "I4/m", "property": "pair of antisites", "of": {"defect": "N and Ta on each other's sites", "ends_as": "another defect, in which an exchanged atom lies far from the site that it was given", "charge": 0}, "method": {"name": "r²SCAN supercell, relaxed in a fixed cell", "program": "dft", "known_error": "It wasn't checked against measurement; in seven tests a larger cell changed it by up to 0.34 eV, and may change it by more where the two atoms aren't neighbours or leave their sites."}, "notes": ["Two nearby atoms of unlike elements, from among N and Ta, were exchanged in a supercell of 72 atoms that repeats every 9.7 Å, and all atoms were relaxed in the fixed cell.", "An element's sites are numbered in the order in which the structure lists them.", "The values leave out spin–orbit coupling."], "caution": "Some of these results are doubtful; see the notes after them.", "structure": {"cell": {"a": 6.862, "c": 4.267}, "sites": [["Ta", "8h", 0.1055, 0.2832, 0], ["N", "2a", 0, 0, 0], ["N", "8h", 0.1915, 0.5916, 0]], "relaxed_in": "r²SCAN", "starting_structure": "a calculated one from the Materials Project"}, "values": {"energy_to_exchange_two_nearby_atoms_eV": 6.31}, "ground_state": {"method": "r²SCAN", "program": "dft", "energy_above_hull_meV_per_atom": 52, "magnetic_order": "none"}, "notes_on_the_results": {"notes": ["The cheapest pair that stays exchanged is N2–Ta (3.62 Å), whose exchange takes 6.31 eV.", "The exchanged Ta ends 2.0 Å and the exchanged N ends 1.5 Å from the site that it was given, so the energy is that of what the swap turns into, and not of a plain pair of antisites. The distances that shorten by 0.4 Å or more, to under 3.6 Å, are 5 N–Ta from 3.13 to 2.16 Å, 1 N–Ta from 2.93 to 2.13 Å, 1 N–Ta from 3.31 to 2.16 Å, 1 Ta–Ta from 3.62 to 3.09 Å, 1 Ta–Ta from 4.78 to 3.09 Å, 2 Ta–Ta from 3.79 to 3.15 Å and 14 more, which may include new bonds. Besides, 2 N and 1 Ta move by 0.7 to 2.0 Å.", "A learned potential (PET-OMat) gave DFT its first guesses. It also pushed the atoms around this pair to look for other minima, and the lowest that it reached in that way led DFT to the form that counts. Also relaxed: N2–Ta (3.62 Å) from its first guess, 0.22 eV higher; N2–Ta (3.79 Å) from its first guess, 0.26 eV higher; N2–Ta (3.79 Å) from a pushed guess, 0.53 eV higher; N2–Ta (3.77 Å) from a pushed guess, 0.85 eV higher; N2–Ta (3.77 Å) from its first guess, 1.05 eV higher; N1–Ta (3.75 Å) from its first guess, 1.53 eV higher; N1–Ta (3.75 Å) from a pushed guess, 1.88 eV higher. That comparison is only on the relaxation's coarser k-points. N2–Ta (2.17 Å), N2–Ta (2.20 Å), N2–Ta (2.14 Å), N2–Ta (2.21 Å) and N1–Ta (2.07 Å) don't count, since on relaxing one of the two atoms goes back to its own site."]}, "run_times": {"this_property": ["The learned potential PET-OMat, relaxations of a supercell with an antisite pair, 2 runs (72 atoms): 24 s (5 defect positions) and 57 s (4 defect positions) on 16 vCPUs.", "r²SCAN relaxation in a fixed cell, 14 runs (72 atoms, 3×3×3 k-mesh): from 91 s (7 steps) to 5.7 min (23 steps) on 16 vCPUs (AMD EPYC), summing to 38 min.", "r²SCAN single point, 28 runs: from 30 s (9 atoms, 1,600 k-points) to 5.4 min (72 atoms, 200 k-points) on 16 vCPUs (AMD EPYC), summing to 52 min.", "r²SCAN single point (9 atoms, 216 k-points): 17 s on 4 vCPUs (AMD EPYC).", "Together these used 24 vCPU-hours.", "Its runs, timed or not, include those on the perfect crystal."]}}